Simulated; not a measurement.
{"formula": "NiSb2O4", "space_group": "P4_2/mbc", "property": "lattice thermal conductivity", "of": {"temperature_K": 300}, "method": {"name": "the phonons' Boltzmann equation with three-phonon, four-phonon and isotope scattering but none by spins, and wave-like tunnelling between branches, on forces from r²SCAN+U", "program": "The DFT code, phono3py 4.13 and FourPhonon 1.3, with our own scripts for the force constants", "known_error": "In our test of r²SCAN near 300 K on 44 crystals that are bonded in three dimensions, it lay typically 13% above single crystals' measured values and 50% above polycrystals', and one in ten was off by a factor of 2. None of those was a metal or a magnet, or held hydrogen."}, "notes": ["The conductivity is a mean over directions, for the perfect lattice as it is at 0 K, whether or not that survives to this temperature.", "The force constants were fitted to the forces in 50 randomly displaced supercells, with Born charges found by perturbation theory with PBEsol+U, on the crystal as relaxed in that, with a U of 6.2 eV on Ni.", "The forces are those of the antiferromagnetic state that was calculated, at 0 K. Heat that the spins carry is left out, and so is their scattering of phonons. That scattering would lower the lattice's part, above all where the spins are disordered. In our test at 300 K, MnF₂, MnO and MnTe, and NiO and Fe₂O₃ with a U, came out at 0.7 to 1.4 times their measured conductivities, but Cr₂O₃ at 3.4 times.", "The strongest bonds set the cubic forces' share, which says little of a loosely held atom.", "The carriers' medians are weighted by the heat that each mode carries, and that of the free path needn't be the product of the other two. These medians follow whichever modes still carry the heat, so more scattering can raise them.", "Branches are counted from the lowest at each wavevector.", "The phonons' mesh has 225 wavevectors, and a listed mode's share of the heat is that of all its equivalent wavevectors together. The modes nearest Γ also stand for the longer waves that the mesh misses, so their shares, and those of the lowest frequencies, depend on the mesh. The four-phonon rates are sampled at random, so the lifetime and share of a mode that is scattered mostly that way can be far off.", "Tunnelling between branches is in the conductivity, and is left out of the shares of the heat and of the medians.", "The grains' walls are taken to scatter every phonon. The values by axis within one grain have the bulk crystal's tunnelling.", "An element's sites are numbered in the order in which the structure lists them.", "The heat capacity and the diffusivity too are the vibrations' alone.", "Wavevectors q are in the reciprocal axes of the conventional cell.", "The values leave out spin–orbit coupling.", "The remaining notes are on the crystal's structure and ground state.", "In our tests on oxides of divalent Mn or Ni, the gap in r²SCAN with a U was mostly too narrow, by up to 1.8 eV.", "r²SCAN+U can choose the wrong magnetic order, or give one to a crystal that really has none."], "values": {"conductivity_W_per_m_K": 3.0, "conductivity_by_axis_W_per_m_K": {"a": 2.7, "b": 2.7, "c": 3.7}, "isotopically_pure_conductivity_W_per_m_K": 3.1, "conductivity_in_100_nm_grains_W_per_m_K": 2.4, "conductivity_by_axis_within_one_100_nm_grain_W_per_m_K": {"a": 2.1, "b": 2.1, "c": 3.0}, "frequency_below_which_heat_is_carried_in_100_nm_grains_cm-1": {"50%": 59, "90%": 271}, "percent_of_heat_by_the_lowest_three_branches_in_100_nm_grains": 47, "lattice_thermal_diffusivity_mm2_per_s": 1.4, "isochoric_heat_capacity_MJ_per_m3_K": 2.18, "heat_carriers": {"median_free_path_nm": 16, "median_speed_km_per_s": 1.9, "median_lifetime_ps": 8.4, "percent_of_heat_capacity_that_carries_half_the_heat": 1.6}, "frequency_below_which_heat_is_carried_cm-1": {"50%": 46, "90%": 231}, "percent_of_heat_by_frequency_cm-1": {"0 to 50": 54, "50 to 100": 17, "100 to 150": 7, "150 to 200": 9, "200 to 250": 4, "250 to 300": 2, "300 to 350": 1, "350 to 400": 3, "over 400": 3}, "percent_of_heat_by_branch": {"1": 24, "2": 17, "3": 16, "4": 4, "5": 1, "6": 1, "7 to 84": 37}, "modes_that_carry_the_most_heat": [{"branch": 3, "at": "q = (1/5, 0, 0)", "equivalent_wavevectors": 4, "frequency_cm-1": 28, "speed_km_per_s": 3.5, "lifetime_ps": 34, "percent_of_heat": 5.4}, {"branch": 1, "at": "q = (1/5, 0, 1/9)", "equivalent_wavevectors": 8, "frequency_cm-1": 22, "speed_km_per_s": 2.1, "lifetime_ps": 36, "percent_of_heat": 3.4}, {"branch": 1, "at": "q = (2/5, 1/5, 1/9)", "equivalent_wavevectors": 16, "frequency_cm-1": 31, "speed_km_per_s": 2.8, "lifetime_ps": 15, "percent_of_heat": 3.4}, {"branch": 1, "at": "q = (2/5, 1/5, 0)", "equivalent_wavevectors": 8, "frequency_cm-1": 30, "speed_km_per_s": 3.5, "lifetime_ps": 17, "percent_of_heat": 3.1}, {"branch": 3, "at": "q = (0, 0, 1/9)", "equivalent_wavevectors": 2, "frequency_cm-1": 30, "speed_km_per_s": 4.5, "lifetime_ps": 32, "percent_of_heat": 3.0}, {"branch": 2, "at": "q = (1/5, 0, 1/9)", "equivalent_wavevectors": 8, "frequency_cm-1": 25, "speed_km_per_s": 2.4, "lifetime_ps": 25, "percent_of_heat": 2.9}, {"branch": 2, "at": "q = (1/5, 0, 0)", "equivalent_wavevectors": 4, "frequency_cm-1": 22, "speed_km_per_s": 2.8, "lifetime_ps": 27, "percent_of_heat": 2.6}, {"branch": 3, "at": "q = (1/5, 1/5, 0)", "equivalent_wavevectors": 4, "frequency_cm-1": 47, "speed_km_per_s": 3.5, "lifetime_ps": 15, "percent_of_heat": 1.9}], "heat_capacity_weighted_anharmonic_linewidth_percent_of_frequency": 2.0, "cubic_forces_at_classical_thermal_displacements_percent_of_harmonic": 16, "four_phonon_percent_of_heat_carrying_phonons_scattering": 24, "tunnelling_percent_of_conductivity": 10}, "structure": {"cell": {"a": 8.436, "c": 5.948}, "sites": [["Ni", "4d", 0, 0.5, 0.25], ["Sb", "8h", 0.1645, 0.1725, 0], ["O", "8g", 0.1767, 0.6767, 0.25], ["O", "8h", 0.1367, 0.4011, 0]], "relaxed_in": "r²SCAN+U (U = 2.4 eV on Ni)", "starting_structure": "a measured one from the Crystallography Open Database"}, "ground_state": {"method": "r²SCAN+U", "program": "dft", "energy_above_hull_meV_per_atom": 0, "magnetic_order": "antiferromagnetic"}, "notes_on_the_results": {"notes": ["The conductivity would be 41% higher without four-phonon scattering, and 1% lower in the relaxation-time approximation.", "Our own correction for the longest sound waves, which phono3py's mesh samples poorly, gives 10% of the conductivity.", "Tunnelling isn't calculated again for the mean values without four-phonon scattering, with one isotope of each element and in grains, but is held at 0.32 W/(m K).", "By the fitted force constants, the lowest optical mode at Γ is 54 cm⁻¹, moving the atoms mostly along c, with 87% of its kinetic energy on Sb and 12% on O (11% on O1); and the lowest mode of the waves that double the cell, at M, is 26 cm⁻¹, moving the atoms mostly perpendicular to c, with 60% of its kinetic energy on Sb, 23% on Ni and 17% on O. Under 40 cm⁻¹ the fit can be off by tens of cm⁻¹, and can hide a weak instability.", "A separate calculation of its harmonic spectrum, by frozen waves, found no imaginary mode at its own wavevectors."]}, "run_times": {"this_property": ["Drawing of randomly displaced supercells: 2 s on 4 vCPUs (AMD EPYC).", "r²SCAN+U single point, 5 runs (140 atoms, 4 k-points, spin-polarised): 5 s each on one H100 GPU, summing to 25 s.", "r²SCAN+U single point, 7 runs (spin-polarised): from 29 s (112 atoms, 2 k-points) to 3.4 min (140 atoms, 4 k-points) on 16 vCPUs (AMD EPYC), summing to 10 min.", "r²SCAN+U single point, 42 runs (spin-polarised): from 41 s (84 atoms, 2 k-points) to 6.1 min (140 atoms, 2 k-points) on 4 vCPUs, summing to 1.9 h.", "PBEsol+U single point (28 atoms, 24 k-points, spin-polarised): 25 s on 4 vCPUs (AMD EPYC).", "PBEsol+U single point (28 atoms, 175 k-points, spin-polarised): 30 s on 16 vCPUs (AMD EPYC).", "PBEsol+U relaxation (28 atoms, 24 k-points, spin-polarised, 6 steps): 18 s on 16 vCPUs (AMD EPYC).", "PBEsol+U single point with band energies, 2 runs (28 atoms, 175 k-points, spin-polarised): 35 s (bands at 33 k-points) and 50 s (bands at 80 k-points) on 16 vCPUs (AMD EPYC).", "PBEsol+U DFPT permittivity and Born charges with their ground state (28 atoms, 54 k-points, 96-point k-mesh for the field's response in a reduced basis, spin-polarised): 5.5 min on one H100 GPU.", "phono3py and FourPhonon, phonon Boltzmann transport with three-phonon scattering and randomly sampled four-phonon processes, after a fit of force constants to given forces (28 atoms, 225 three-phonon q-points): 4.5 min on 16 vCPUs (AMD EPYC).", "Together these used 12 vCPU-hours and 5.9 min of an H100."]}}